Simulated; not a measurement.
{"formula": "Ti2AuIn", "space_group": "Pmmn", "property": "relaxed structure and formation energy", "method": {"name": "r²SCAN", "program": "our DFT code", "known_error": "On alloys and other crystals with few anions or none in our tests, it missed measured formation enthalpies by 0.05 eV per atom and volumes by 1.5% on average. Its competing phases and elements may have used any of our builds. Put on one zero, their energies agreed within 0.13 meV per atom in nine of ten, but about one magnetic run in fifty ended in another state."}, "notes": ["A learned potential took the relaxation's first steps, and DFT finished it. No distortion of lower symmetry was looked for, except any that an order of spins or orbitals brings, so the crystal may be unstable against one.", "The values with spin–orbit coupling rest on a further run, with no atom moved and the spins started along c. All the others leave it out. In our tests on six compounds, our DFT code and VASP differed by 0.01 eV per atom on average in the coupling's effect on the formation energy.", "The hull is built from a list of measured and predicted phases of these elements, in the same method. Most of those were relaxed by a learned potential and then loosely by DFT, which in a few left the potential's cell as it was.", "In our tests the cohesive energies of 22 transition metals missed by 0.4 eV per atom on average, and a compound carries its elements' errors in proportion.", "The states at the Fermi level are averaged over about 0.1 eV.", "The formation energy is relative to ω-Ti (lower in r²SCAN than its usual form), fcc Au and tetragonal In.", "r²SCAN can give a metal moments that are too large, or that the real one lacks, and can choose the wrong order."], "values": {"formation_energy_eV_per_atom": -0.404, "energy_above_hull_meV_per_atom": 0, "cohesive_energy_eV_per_atom": 4.2, "band_gap_eV": 0.0, "states_at_fermi_level_per_eV_per_atom": 0.45, "unenhanced_sommerfeld_coefficient_mJ_per_K2_per_mol_of_atoms": 1.06, "density_g_per_cm3": 9.4, "volume_Å3_per_atom": 18.01, "magnetic_order": "antiferromagnetic", "kind_of_order_is_decided_in_this_method": true, "net_moment_μB_per_formula_unit": 0.0, "formation_energy_with_spin_orbit_eV_per_atom": -0.424, "band_gap_with_spin_orbit_eV": 0.0, "states_at_fermi_level_with_spin_orbit_per_eV_per_atom": 0.46, "dimensions_of_bonding": 3, "is_polar": false, "nearest_neighbours_Å": {"Ti–Ti": 2.84, "Au–In": 2.88}, "neighbours": {"Ti": "4 Ti (2 at 2.84, 1 at 2.97 and 1 at 3.00 Å), 4 Au (3 at 2.92 and 1 at 3.04 Å) and 4 In (2 at 2.95 and 2 at 2.97 Å) [anticuboctahedron]", "Au": "4 In (2 at 2.88 and 2 at 2.99 Å) and 8 Ti (6 at 2.92 and 2 at 3.04 Å) [anticuboctahedron]", "In": "4 Au (2 at 2.88 and 2 at 2.99 Å) and 8 Ti (4 at 2.95 and 4 at 2.97 Å) [anticuboctahedron]"}, "lowest_mixture_of_other_formulas": [{"formula": "TiAu", "space_group": "Pmma", "share_of_atoms": 0.35, "formation_energy_eV_per_atom": -0.478, "structure_is_from": "the Materials Project"}, {"formula": "Ti2In5", "space_group": "P4/mbm", "share_of_atoms": 0.35, "formation_energy_eV_per_atom": -0.251, "structure_is_from": "the Materials Project"}, {"formula": "Ti3Au", "space_group": "Pm-3n", "share_of_atoms": 0.3, "formation_energy_eV_per_atom": -0.387, "structure_is_from": "the Materials Project"}], "energy_above_that_mixture_meV_per_atom": -33}, "structure": {"origin_choice": 2, "cell": {"a": 4.688, "b": 5.975, "c": 5.143}, "sites": [["Ti", "4e", 0.25, 0.5013, 0.1553], ["Au", "2a", 0.25, 0.25, 0.6683], ["In", "2b", 0.25, 0.75, 0.6555]], "relaxed_in": "r²SCAN", "before_relaxation": {"source": "a calculated one from the Open Quantum Materials Database", "space_group": "Pmmn", "origin_choice": 2, "cell": {"a": 4.72, "b": 6.01, "c": 5.125}, "sites": [["Ti", "4e", 0.25, 0.5024, 0.1583], ["Au", "2a", 0.25, 0.25, 0.6723], ["In", "2b", 0.25, 0.75, 0.6622]]}}, "notes_on_the_results": {"notes": ["Another structure of this formula, one from our own calculations in space group I4/mmm, lies 5 meV per atom above the crystal, which counts as a tie, and has nearly the same volume."]}, "run_times": {"relaxation_and_ground_state": ["The learned potential PET-MAD, first guess at the structure, which DFT may not use (8 atoms): 17 s on 4 vCPUs (AMD EPYC).", "Our DFT code, r²SCAN single point, 9 runs (8 atoms): from 9 s to 65 s (both of those: 240 k-points, spin-polarised, light settings) on 4 vCPUs (Intel Xeon), summing to 4.4 min.", "Our DFT code, r²SCAN single point, 16 runs (spin-polarised): from 11 s (16 atoms, 120 k-points, light settings) to 55 s (16 atoms, 336 k-points) on 16 vCPUs, summing to 6.9 min.", "Our DFT code, r²SCAN relaxation, 3 runs (spin-polarised): from 18 s (8 atoms, 256 k-points, 6 steps) to 63 s (16 atoms, 140 k-points, 5 steps) on 16 vCPUs (Intel Xeon), summing to 1.9 min.", "Our DFT code, r²SCAN single point with band energies (16 atoms, 336 k-points, bands at 174 k-points, spin-polarised): 1.8 min on 16 vCPUs (Intel Xeon).", "Our DFT code, r²SCAN single point with density of states (16 atoms, 90 k-points, 720-point k-mesh for the density of states, spin-polarised): 30 s on 16 vCPUs (Intel Xeon).", "Our DFT code, r²SCAN+SOC single point with density of states (16 atoms, 90 k-points, 720-point k-mesh for the density of states): 2.4 min on 16 vCPUs (Intel Xeon).", "Together these used 3.9 vCPU-hours."]}}